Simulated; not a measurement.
{"formula": "Y4C3", "space_group": "I-43d", "property": "piezoelectric response", "method": {"name": "r²SCAN, from the Berry phases and stresses of strained cells, the Born charges and the vibrations at Γ, at 0 K", "program": "dft", "known_error": "In our tests of r²SCAN on three crystals like wurtzite, d₃₃ was 2 to 20% from the measured one, and a soft crystal's coefficients, or those whose electrons' and atoms' parts largely cancel, can be much further off."}, "notes": ["The coefficients are the independent ones of one domain, in Voigt's notation, with x along a and y in the plane of a and b. e is for a held strain, and d for a free crystal.", "The remaining notes are on the crystal's structure and ground state.", "In an intermetallic compound, boride, carbide or silicide of a transition metal, the gap in r²SCAN can be too wide as well as too narrow."], "structure": {"cell": {"a": 7.879}, "sites": [["Y", "16c", 0.0447, 0.0447, 0.0447], ["C", "12a", 0.375, 0, 0.25]], "relaxed_in": "r²SCAN", "starting_structure": "a calculated one from the Alexandria database"}, "values": {"largest_longitudinal_e_C_per_m2": 3.6, "largest_longitudinal_d_pC_per_N": 58.1, "largest_shear_d_pC_per_N": 101, "size_of_hydrostatic_d_pC_per_N": 0.0, "largest_longitudinal_g_mV_m_per_N": 56.1, "largest_thickness_coupling_k2_percent": 12.7, "largest_shear_thickness_coupling_k2_percent": 30.3, "largest_clamped_film_e31f_C_per_m2": 3.72, "largest_harvesting_figure_GPa": 16.4, "e_C_per_m2": {"e14": 3.11}, "d_pC_per_N": {"d14": 101}, "elastic_constants_GPa": {"C11": 114, "C12": 65.6, "C44": 30.9}}, "ground_state": {"method": "r²SCAN", "program": "dft", "energy_above_hull_meV_per_atom": 52, "magnetic_order": "none"}, "notes_on_the_results": {"notes": ["The longitudinal e is largest in size along [111], at +3.60 C/m². Of that, −0.06 comes from the electrons with the atoms held, and +3.66 from the atoms' shifts, to which the vibration at 73 cm⁻¹ (70% Y and 30% C, by kinetic energy) gives +3.25.", "A plate's most nearly longitudinal thickness vibration has a coupling k² of up to 12.7%, with the plate's normal along [111]. Along it, the static permittivity with the cell held is 81.6, and the stiffness against stretching is 123 GPa. A shear thickness vibration's k² is up to 30.3%, with the normal along [110]. Its motion is along (x, y, z) = (0.00, 0.00, 1.00), with an e of 3.11 C/m² in size and a stiffness at zero field of 30.9 GPa. The static permittivity along that normal is 81.6.", "In a film that its substrate holds in the plane, the transverse coefficient e₃₁,f, which is the charge on its faces for a stretch in the plane, is up to 3.72 C/m² in size, with the film's normal along (x, y, z) = (0.51, 0.51, 0.69). With that normal, e₃₁,f is −3.72 C/m² for a stretch along (x, y, z) = (0.71, −0.71, 0.00), against −2.96 for one across that. Of the −3.72, +0.07 comes from the electrons with the atoms held, and −3.79 from the atoms' shifts, to which the vibration at 73 cm⁻¹ (70% Y and 30% C, by kinetic energy) gives −3.36. The harvesting figure e₃₁,f²/ε is up to 16.4 GPa, with the normal along (x, y, z) = (0.53, 0.53, 0.66), where e₃₁,f is 3.71 C/m² in size and the film's relative permittivity is 94.8.", "In size, the largest longitudinal d is 58.1 pC/N, along [111]. The largest voltage coefficient g of a plate with electrodes on its faces, which is d over the free crystal's permittivity, both along its normal, is 56.1 mV m/N, along [111]. The largest shear coefficient of any cut is 101 pC/N in size, with the field along [001], and the shear in the plane normal to the field. The crystal isn't polar, so an equal pressure on all sides gives no polarisation."]}, "run_times": {"this_property": ["r²SCAN DFPT Γ-point phonons, permittivity and Born charges with their ground state (14 atoms, 6×6×6 k-mesh, further k-points of its own for the field's response): 86 s on 16 vCPUs (AMD EPYC).", "r²SCAN DFPT Γ-point phonons with their ground state (14 atoms, 9×9×9 k-mesh): 2.0 min on 16 vCPUs (AMD EPYC).", "r²SCAN single point with Berry-phase polarisation (14 atoms, 7×7×7 k-mesh): 37 s on 4 vCPUs (AMD EPYC).", "r²SCAN single point with Berry-phase polarisation, 2 runs (14 atoms, 7×7×7 k-mesh): 31 s to 2.2 min each on 16 vCPUs (AMD EPYC).", "Together these used 1.7 vCPU-hours."]}}